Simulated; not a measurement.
{"property": "migration barrier of a dopant or an impurity", "host": "WSe2", "host_structure": "bulk 2H", "guest": "S", "defect": "interstitial S", "charge": 0, "unpaired_electrons": 0, "choice_of_charge": "A rough first look in r²SCAN tried the charges +2, 0 and −2, and set aside +2, for which it had no lowest form that held its carriers. This one was taken as the lowest of the rest over part of the gap. It needn't be the stable one at a given Fermi level.", "definition": "The highest point of the lowest path that was found on which the guest can travel without end in at least one direction, counted from the defect's lowest form (a form is a relaxed local minimum), at a fixed charge and spin. As for diffusion in equilibrium, the path needn't pass through that form, though a guest that starts there has to get out of it first. The guest may take a host atom's site while that atom stays beside it (within 3.3 Å for the lowest form, unless the path has a lower one, and about 4.7 Å on the way, or 0.3 Å more in the larger cell). It leaves out the energy to form the defect, and any trapping at others.", "method": "Plane-wave PAW DFT in our DFT code, on the host's measured lattice (Schutte et al., 1987, doi:10.1016/0022-4596(87)90057-0), with the supercell fixed and all atoms free, but for one far atom in each layer, whose two coordinates along the layer were fixed to keep the layers in register. Forms were relaxed from many starts and joined by climbing-image elastic bands, in r²SCAN at 420 eV, in 72 sites with one mean-value k-point. The search then went on from its low forms and hops in 192 sites with one mean-value k-point. In all it took 157 relaxations and 111 bands in r²SCAN. r²SCAN's barrier is from single points on the deciding structures, at 520 eV with 2×2×2 k-points. HSE06's adds to each of those the change from r²SCAN to HSE06 in the 72-site cell, where both relaxed the forms and the bands. HSE06 had no search of its own. The barrier has no spin polarisation. Single points at 420 eV, with the searches' k-points, then tested the lowest form and the highest saddle against r²SCAN's triplet and, if that lay under 2.5 eV above, against a start with opposite spins. Warnings about magnetism can come from those. There is no zero-point, thermal, spin–orbit or added dispersion term.", "known_errors": "Against measured barriers of interstitials, r²SCAN missed 13 in covalent semiconductors, mostly silicon, by 0.11 eV on average (at worst 0.75 too low); 5 of H, Li and He in TiO₂, SnO₂ and In₂O₃ by 0.42 eV on average (at worst 1.15 too low); and 10 loosely measured ones, most in nitrides, by 0.43 eV on average (at worst 1.15 too low). HSE06 did about as well. None was of a halogen or in HfO₂, ZrO₂ or Al₂O₃, and a measured barrier can include trapping or be along a harder direction. The search can miss a lower form or path. A second one, with other random starts and twice the effort, moved 3 of 97 barriers by over 0.1 eV. VASP, on the same structures, came within 0.02 eV of 18 r²SCAN barriers of closed-shell defects in hosts with a gap, on average, and 0.11 at worst.", "migration_barrier_eV": {"r2SCAN": 0.76, "HSE06": 0.69}, "r2SCAN_barrier_is_for_travel": "within the (0 0 1) plane", "directions": {"about": "These are r²SCAN's as relaxed, and those by extent count from form A. Directions and planes are in the conventional cell, and stand for their equivalents, which together may span more dimensions than one path does. All but the lowest had a lighter search, and so are upper bounds.", "r2SCAN_barriers_by_extent_of_travel_eV": {"within the (0 0 1) plane": 0.76, "in all three dimensions": 2.99}}, "path": {"about": "Structures and energies here are r²SCAN's as relaxed, before the final single points, and energies count from form A. A letter stands for all of a form's copies by symmetry, and a hop may be taken either way. Up to five of the lowest forms are listed, with those on the path. Other atoms than those named may lie well off their sites.", "forms": {"A": {"r2SCAN_energy_eV": 0.0, "is": "S 0.7 Å from a site of Se, with a displaced Se atom 2.0 Å from it. Nearest to the guest are 1 Se at 2.04 Å and 3 W at 2.32 to 2.33 Å."}, "B": {"r2SCAN_energy_eV": 0.02, "is": "S 0.7 Å from a site of Se, with a displaced Se atom 2.1 Å from it. Nearest to the guest are 1 Se at 2.09 Å and 3 W at 2.32 to 2.35 Å."}, "C": {"r2SCAN_energy_eV": 0.67, "is": "S between the sites. Nearest to the guest are 2 Se at 2.22 Å."}, "D": {"r2SCAN_energy_eV": 0.7, "is": "S 0.4 Å from a site of Se, with a displaced Se atom 3.1 Å from it. Nearest to the guest are 3 W at 2.38 to 2.40 Å."}, "E": {"r2SCAN_energy_eV": 0.76, "is": "S between the sites. Nearest to the guest are 1 Se at 2.01 Å."}}, "hops": [{"hop": 1, "between": ["C", "C"], "largest_moves": "S by 1.6 Å", "r2SCAN_energies_along_it_eV": [0.68, 0.71, 0.76, 0.73, 0.68], "is_the_highest": true}], "a_sequence_of_hops_that_repeats": [1], "at_the_highest_saddle": "Nearest to the guest are 1 Se at 2.02 Å.", "r2SCAN_top_of_the_lowest_path_found_that_passes_through_A_as_relaxed_eV": 2.01}, "r2SCAN_as_relaxed_by_sites_in_the_supercell_eV": {"72": 0.74, "192": 0.76, "72, for the larger cell's form and saddle": 0.74}, "structures": {"about": "The cells are the host's measured ones. The atoms are those within 4.5 Å of the guest, in Å from it, as r²SCAN relaxed them. The saddle needn't lie beside the lowest form.", "space_group": "P6_3/mmc (194)", "conventional_cell_ang": [[3.282, 0.0, 0.0], [-1.641, 2.842, 0.0], [0.0, 0.0, 12.96]], "supercell_ang": [[13.128, 0.0, 0.0], [-6.564, 11.369, 0.0], [0.0, 0.0, 25.92]], "lowest_form": ["S 0.00 0.00 0.00", "Se 0.00 0.00 2.04", "W -1.70 -0.98 -1.24", "W 1.70 -0.98 -1.24", "W 0.00 1.97 -1.24", "Se 0.00 0.00 -2.90", "Se 3.22 -0.02 0.55", "Se 1.60 2.80 0.55", "Se -3.22 -0.02 0.55", "Se -1.62 -2.78 0.55", "Se -1.60 2.80 0.55", "Se 1.62 -2.78 0.55", "W 0.00 -3.78 -1.10", "W -3.27 1.89 -1.10", "W 3.27 1.89 -1.10", "Se 3.35 0.02 -2.81", "Se 1.70 2.89 -2.81", "Se -3.36 0.02 -2.81", "Se -1.66 -2.92 -2.81", "Se -1.70 2.89 -2.81", "Se 1.66 -2.92 -2.81"], "highest_saddle": ["S 0.00 0.00 0.00", "Se 0.13 -0.07 -2.01", "Se -1.57 0.91 1.99", "Se 0.14 -2.02 1.95", "Se 1.82 0.89 1.96", "Se -3.11 -0.06 -1.58", "Se -1.50 2.72 -1.58", "W 0.14 -0.07 3.58", "Se -1.48 -2.89 -1.57", "Se 1.77 2.73 -1.57", "Se 1.75 -2.89 -1.56", "Se 3.38 -0.06 -1.57", "W -1.61 0.93 -3.37", "W 0.13 -2.09 -3.35", "W 1.88 0.93 -3.35", "Se -3.13 -1.96 1.87", "Se 0.13 3.69 1.87", "Se 3.40 -1.96 1.87"]}, "warnings_in_any_run_including_those_set_aside": {"cutoff_below_recommended": "The cutoff of 420 eV is below the recommended 500 eV.", "lost_moment": "An atom or the cell lost its initial magnetic moment.", "changed_spin": "The magnetic moment of an atom or the cell changed by 0.1 Bohr magnetons between two SCF runs.", "neb_end_point": "The last end point has a residual force of 0.0598 eV/Å, so the barrier from this end point is underestimated.", "barrier_in_doubt": "The path is highest at an end point, so it has no barrier, to the accuracy of force_tolerance.", "no_starting_moments": "The calculation may have missed a lower-energy magnetic state."}, "run_times": ["a first look at one charge, with several r²SCAN relaxations side by side, in our DFT code (73 atoms): 533 s on 16 vCPUs (AMD EPYC).", "a stretch of the search, which is many r²SCAN relaxations and elastic bands, in our DFT code, 5 runs (73 atoms): 730 to 6,682 s each on 16 vCPUs (AMD EPYC).", "r²SCAN single point, in our DFT code, 2 runs (73 atoms): 33 to 38 s each on 16 vCPUs (AMD EPYC).", "a stretch of the search, which is many r²SCAN relaxations and elastic bands, in our DFT code, 2 runs (193 atoms): 3,205 to 7,332 s each on 32 vCPUs (AMD EPYC).", "r²SCAN single point, at the higher cutoff and on the finer mesh, in our DFT code, 4 runs (193 atoms): 517 to 644 s each on 16 vCPUs (AMD EPYC).", "relaxations in r²SCAN and then in HSE06, in our DFT code, 2 runs (73 atoms): 170 to 180 s each on 16 vCPUs (AMD EPYC).", "elastic bands in r²SCAN and then in HSE06, with their ends' relaxations, in our DFT code, 2 runs (73 atoms): 664 to 783 s each on 16 vCPUs (AMD EPYC).", "HSE06 single point, in our DFT code (73 atoms): 130 s on 16 vCPUs (AMD EPYC).", "r²SCAN single points that test a closed shell against spin-polarised states, in our DFT code (193 atoms): 591 s on 32 vCPUs (AMD EPYC).", "r²SCAN and HSE06 single points that test a closed shell against spin-polarised states, in our DFT code, 2 runs (73 atoms): 717 to 777 s each on 16 vCPUs (AMD EPYC)."]}